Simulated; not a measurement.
{"series": "Core levels of the products of the adsorption of the hydrides of C, N, O and F on bare AlN(10-10)", "what_changes": "the element", "about": "These values are gathered from the members' own records, and the series may have further members that aren't given here. A pair of members is compared in the methods that have both. The methods disagree on it if two put it in opposite orders, each by more than any stated margin, and it's otherwise too close to tell if one is within that margin. Signs are counted likewise. A percentage is null where the mean size is within the margin. Agreement between methods doesn't show that they're right.", "quantities": [{"quantity": "shift of the named atom's line from the free molecule's, in eV", "methods_and_checks": ["Plane-wave PAW DFT in VASP 6.6.1, as the difference of total energies with and without a core hole, corrected on a surface for the hole's periodic images. Each functional takes the same structure, which r²SCAN+rVV10 in our DFT code relaxed, mostly from a learned potential's proposal. Each element's binding energies are tied to one measured line, so the functionals' agreement on their size shows little, and it's their changes between members that test them. The runs have a frozen core, and on our test molecules r²SCAN's 2p shifts of Al, Si, P and S were on average 6 to 7% larger than all-electron PySCF's, by up to 0.6 eV, and some metals' were off by as large a share or more. A small shift whose initial- and final-state parts nearly cancel can be off by a larger one. A member with unlike atoms of an element gives the sort that its note names. Unless the quantity names an element, that atom can be of another element from one member to the next, as the one that binds comes first. Outside metals each face has its own zero, its vacuum level, so a change of binding energy between faces includes that of their potentials, and spectra wouldn't show it as it stands. Members can differ in their site and coverage, and their own records have the known errors."], "members": [{"member": "H2O", "note": "1s of O in OH, bonded to H, and to Al of the surface; counted from free H2O's O bonded to 2 H; its sort is unchecked against measurements", "r²SCAN": -4.28, "HSE06": -4.36, "PBEsol": -4.21}, {"member": "HF", "note": "1s of F, bonded to Al of the surface; counted from free HF's F bonded to H; its sort is unchecked against measurements", "r²SCAN": -5.06, "HSE06": -5.18, "PBEsol": -5.02}], "agreement": {"margin": 0.1, "all methods": {"on_each_member's_sign": {"agree": 2, "disagree": 0}, "on_each_pair's_order": {"agree": 1, "disagree": 0}}, "HSE06 against r²SCAN": {"on_each_member's_sign": {"agree": 2, "disagree": 0}, "on_each_pair's_order": {"agree": 1, "disagree": 0}, "mean_difference": -0.1, "mean_absolute_difference_as_percent_of_the_mean_size": 2.1, "mean_absolute_difference_in_changes_between_members_as_percent_of_their_mean_size": 5.1}, "PBEsol against r²SCAN": {"on_each_member's_sign": {"agree": 2, "disagree": 0}, "on_each_pair's_order": {"agree": 1, "disagree": 0}, "mean_difference": 0.055, "mean_absolute_difference_as_percent_of_the_mean_size": 1.2, "mean_absolute_difference_in_changes_between_members_as_percent_of_their_mean_size": 3.8}}}, {"quantity": "shift from the substrate's own line, of a surface atom that the species has changed, in eV", "methods_and_checks": ["Plane-wave PAW DFT in VASP 6.6.1, as the difference of total energies with and without a core hole, corrected on a surface for the hole's periodic images. Each functional takes the same structure, which r²SCAN+rVV10 in our DFT code relaxed, mostly from a learned potential's proposal. Each element's binding energies are tied to one measured line, so the functionals' agreement on their size shows little, and it's their changes between members that test them. The runs have a frozen core, and on our test molecules r²SCAN's 2p shifts of Al, Si, P and S were on average 6 to 7% larger than all-electron PySCF's, by up to 0.6 eV, and some metals' were off by as large a share or more. A small shift whose initial- and final-state parts nearly cancel can be off by a larger one. A member with unlike atoms of an element gives the sort that its note names. Unless the quantity names an element, that atom can be of another element from one member to the next, as the one that binds comes first. Outside metals each face has its own zero, its vacuum level, so a change of binding energy between faces includes that of their potentials, and spectra wouldn't show it as it stands. Members can differ in their site and coverage, and their own records have the known errors."], "members": [{"member": "H2O", "note": "2p3/2 of surface Al bonded to 3 N, and to O of the species; its sort is unchecked against measurements", "r²SCAN": 0.3, "HSE06": 0.32, "PBEsol": 0.28}, {"member": "HF", "note": "2p3/2 of surface Al bonded to 3 N, and to F of the species; its sort is unchecked against measurements", "r²SCAN": 0.66, "HSE06": 0.69, "PBEsol": 0.61}], "agreement": {"margin": 0.1, "all methods": {"on_each_member's_sign": {"agree": 2, "disagree": 0}, "on_each_pair's_order": {"agree": 1, "disagree": 0}}, "HSE06 against r²SCAN": {"on_each_member's_sign": {"agree": 2, "disagree": 0}, "on_each_pair's_order": {"agree": 1, "disagree": 0}, "mean_difference": 0.025, "mean_absolute_difference_as_percent_of_the_mean_size": 5.2, "mean_absolute_difference_in_changes_between_members_as_percent_of_their_mean_size": 2.8}, "PBEsol against r²SCAN": {"on_each_member's_sign": {"agree": 2, "disagree": 0}, "on_each_pair's_order": {"agree": 1, "disagree": 0}, "mean_difference": -0.035, "mean_absolute_difference_as_percent_of_the_mean_size": 7.3, "mean_absolute_difference_in_changes_between_members_as_percent_of_their_mean_size": 8.3}}}]}